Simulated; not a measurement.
{"formula": "Rb3PbSn2Cl9", "space_group": "P-3m1", "property": "effective masses", "method": {"name": "r²SCAN+rVV10 without spin–orbit coupling or phonons, as the bare bands' conductivity masses, averaged over each edge's carriers at 300 K", "program": "The DFT code and BoltzTraP2 26.3.1"}, "notes": ["A carrier's mass is the harmonic mean over directions.", "The distance to the next band is the least at one k-point, among the states within 0.1 eV of the edge.", "Spin–orbit coupling on its heavy atoms can change the masses markedly.", "The remaining notes are on the crystal's structure and ground state.", "Without spin–orbit coupling, the gap in r²SCAN+rVV10 of a compound of Pb, Bi or Po can be far wider than the real one, as it is in PbTe and Bi₂Te₃.", "With spin–orbit coupling a gap in r²SCAN+rVV10 is usually too narrow, so it needn't be nearer the real one than the gap without."], "caution": "Some of these results are doubtful; see the notes after them.", "values": {"electron_mass_mₑ": 0.37, "electron_density_of_states_mass_mₑ": 0.68, "effective_density_of_conduction_states_at_300_K_per_cm3": 1.4e+19, "conduction_bottom_at": "A", "distance_to_the_next_conduction_band_eV": 0.0, "hole_mass_mₑ": 0.15, "hole_masses_by_direction_mₑ": {"in the ab plane": 0.15, "along c": 0.14}, "hole_density_of_states_mass_mₑ": 0.14, "effective_density_of_valence_states_at_300_K_per_cm3": 1.3e+18, "valence_top_at": "A", "distance_to_the_next_valence_band_eV": 2.99}, "structure": {"cell": {"a": 7.767, "c": 9.809}, "sites": [["Rb", "1a", 0, 0, 0], ["Rb", "2d", "1/3", "2/3", 0.2811], ["Pb", "1b", 0, 0, 0.5], ["Sn", "2d", "1/3", "2/3", 0.831], ["Cl", "3e", 0.5, 0, 0], ["Cl", "6i", 0.1637, 0.8363, 0.6796]], "relaxed_in": "r²SCAN+rVV10", "starting_structure": "a calculated one from the Alexandria database"}, "ground_state": {"method": "r²SCAN+rVV10", "program": "dft", "energy_above_hull_meV_per_atom": 80, "magnetic_order": "none"}, "notes_on_the_results": {"notes": ["Two bands meet at the conduction bottom, to within 5 meV."], "on_the_method": {"known_error": "Spin–orbit coupling takes much of this crystal's gap, so these masses can be far off, which our tests don't cover."}}, "run_times": {"this_property": ["r²SCAN+rVV10 single point with band energies, 6 runs (15 atoms, 18 k-points): from 10 s (bands at 20 k-points) to 39 s (bands at 320 k-points) on 16 vCPUs, summing to 1.9 min.", "BoltzTraP2, band interpolation and Boltzmann transport (15 atoms, 4 bands, 378 irreducible k-points): 13 s on 4 vCPUs (Intel Xeon).", "Together these used 32 vCPU-minutes."]}}